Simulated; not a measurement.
{"formula": "V3FePd12", "space_group": "P4/mmm", "property": "relaxed structure and formation energy", "method": {"name": "r²SCAN", "program": "dft", "known_error": "On magnetic metals in our tests, it missed measured formation enthalpies by 0.08 eV per atom and volumes by 2% on average. Its competing phases and elements may have used any of our builds. Put on one zero, their energies agreed within 0.13 meV per atom in nine of ten, but about one magnetic run in fifty ended in another state."}, "notes": ["A learned potential took the relaxation's first steps, and DFT finished it. No distortion of lower symmetry was looked for, except any that an order of spins or orbitals brings, so the crystal may be unstable against one.", "The hull is built from a list of measured and predicted phases of these elements, in the same method. Most of those were relaxed by a learned potential and then loosely by DFT, which in a few left the potential's cell as it was.", "In our tests the cohesive energies of 22 transition metals missed by 0.4 eV per atom on average, and a compound carries its elements' errors in proportion.", "The states at the Fermi level are averaged over about 0.1 eV.", "A label such as V1 counts that element's sites, in the structure's order.", "The formation energy is relative to bcc V, ferromagnetic bcc Fe and fcc Pd (ferromagnetic in r²SCAN, unlike the real metal; the moments lower that metal by about 10 meV per Pd atom).", "Our list of phases has no other structure of this formula, so none was compared.", "r²SCAN puts the magnetic metals Cr, Fe and Co too low in energy beside many of their compounds, so one that has been made can seem unstable, most of all where that element is among its competing phases. In our tests, the formation energies of CoSb, Co₂P, Zr₂Co, HfCo₂, FeGe, FeSi and Cr₃Si lay about 0.1 to 0.2 eV per atom above measured ones, but those of Pt's alloys with Cr or Fe (CrPt₃, FePt, FePt₃ and Fe₃Pt) lay about as far below.", "r²SCAN can give a metal moments that are too large, or that the real one lacks, and can choose the wrong order."], "structure": {"cell": {"a": 3.856, "c": 15.629}, "sites": [["V", "1a", 0, 0, 0], ["V", "2g", 0, 0, 0.2536], ["Fe", "1b", 0, 0, 0.5], ["Pd", "1c", 0.5, 0.5, 0], ["Pd", "1d", 0.5, 0.5, 0.5], ["Pd", "2h", 0.5, 0.5, 0.2496], ["Pd", "4i", 0, 0.5, 0.1248], ["Pd", "4i", 0, 0.5, 0.3749]], "relaxed_in": "r²SCAN", "before_relaxation": {"source": "a calculated one from the Alexandria database", "space_group": "P4/mmm", "cell": {"a": 3.895, "c": 15.613}, "sites": [["V", "1a", 0, 0, 0], ["V", "2g", 0, 0, 0.2525], ["Fe", "1b", 0, 0, 0.5], ["Pd", "1c", 0.5, 0.5, 0], ["Pd", "1d", 0.5, 0.5, 0.5], ["Pd", "2h", 0.5, 0.5, 0.2492], ["Pd", "4i", 0, 0.5, 0.1248], ["Pd", "4i", 0, 0.5, 0.374]]}}, "values": {"formation_energy_eV_per_atom": -0.246, "energy_above_hull_meV_per_atom": 3, "cohesive_energy_eV_per_atom": 4.49, "band_gap_eV": 0.0, "states_at_fermi_level_per_eV_per_atom": 0.5, "unenhanced_sommerfeld_coefficient_mJ_per_K2_per_mol_of_atoms": 1.19, "density_g_per_cm3": 10.61, "volume_Å3_per_atom": 14.53, "magnetic_order": "ferrimagnetic", "kind_of_order_is_decided_in_this_method": true, "net_moment_μB_per_formula_unit": 5.96, "dimensions_of_bonding": 3, "is_polar": false, "nearest_neighbours_Å": {"V–Pd": 2.7, "Fe–Pd": 2.73, "Pd–Pd": 2.73}, "neighbours": {"V1 and V2": "12 Pd at 2.70 to 2.79 Å [cuboctahedron]", "Fe": "12 Pd (4 at 2.73 and 8 at 2.75 Å) [cuboctahedron]", "Pd1 and Pd3": "4 V at 2.73 Å and 8 Pd at 2.74 to 2.75 Å [cuboctahedron]", "Pd2": "4 Fe at 2.73 Å and 8 Pd at 2.75 Å [cuboctahedron]", "Pd4": "8 Pd (4 at 2.73 and 4 at 2.74 Å) and 4 V (2 at 2.74 and 2 at 2.79 Å) [cuboctahedron]", "Pd5": "2 V at 2.70 Å, 8 Pd (4 at 2.73 and 4 at 2.75 Å) and 2 Fe at 2.75 Å [cuboctahedron]"}, "shortest_distances_of_other_pairs_Å": {"V–Fe": 3.85, "V–V": 3.86, "Fe–Fe": 3.86}, "lowest_mixture_of_other_formulas": [{"formula": "VPd3", "space_group": "I4/mmm", "share_of_atoms": 0.719, "formation_energy_eV_per_atom": -0.278, "structure_is_from": "the Materials Project"}, {"formula": "Fe2Pd7", "space_group": "Fmmm", "share_of_atoms": 0.211, "formation_energy_eV_per_atom": -0.157, "structure_is_by_analogy": true}, {"formula": "VFe2Pd6", "space_group": "Fmmm", "share_of_atoms": 0.07, "formation_energy_eV_per_atom": -0.229, "structure_is_from": "Alexandria"}], "energy_above_that_mixture_meV_per_atom": 3}, "run_times": {"relaxation_and_ground_state": ["The learned potential PET-OMat, first guess at the structure, which DFT may not use (16 atoms): 11 s on 4 vCPUs (AMD EPYC).", "r²SCAN single point, 8 runs (16 atoms): from 23 s (196 k-points, light settings) to 73 s (196 k-points, spin-polarised, light settings) on 4 vCPUs (Intel Xeon), summing to 6.3 min.", "r²SCAN single point, 12 runs (spin-polarised): from 10 s (16 atoms, 256 k-points, light settings) to 85 s (32 atoms, 432 k-points) on 16 vCPUs, summing to 7.5 min.", "r²SCAN relaxation, 5 runs (spin-polarised, 4 steps): from 17 s (16 atoms, 196 k-points) to 2.1 min (16 atoms, 864 k-points) on 16 vCPUs, summing to 5.5 min.", "r²SCAN single point with band energies (16 atoms, 864 k-points, bands at 111 k-points, spin-polarised): 41 s on 16 vCPUs (AMD EPYC).", "Together these used 4.1 vCPU-hours."]}}